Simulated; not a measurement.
{"formula": "TlSrAlF6", "space_group": "Imma", "property": "Bader charges", "method": {"name": "r²SCAN, with Bader's analysis of the density", "program": "our DFT code", "known_error": "In our tests on over 100 crystals, our DFT code's and VASP's mean charges of an element differed by 0.01 e in the median, and by about 0.3 e at most, in perchlorates, where our DFT code's match a calculation with all the electrons."}, "notes": ["Sites are numbered by element in the order of the structure's list, and are given only where an element's atoms differ by 0.05 e or more.", "A Bader charge is not an oxidation state: in a salt it's usually smaller, and in an alloy it also counts how the atoms share the space.", "Our own script averages the atoms' charges, and gives any maximum of the density on a bond between two like atoms of a non-metal or metalloid to those atoms.", "The values leave out spin–orbit coupling.", "The remaining notes are on the crystal's structure and ground state.", "Without spin–orbit coupling, the gap in r²SCAN of a halide of Tl or Pb is typically about 10% too narrow.", "With spin–orbit coupling a gap in r²SCAN is usually too narrow, so it needn't be nearer the real one than the gap without."], "values": {"mean_charges_e": {"Tl": 0.91, "Sr": 1.73, "Al": 2.64, "F": -0.88}, "charges_of_unlike_sites_e": {"F1": -0.9, "F2": -0.85, "F3": -0.88}, "mean_basin_volumes_Å3": {"Tl": 31.3, "Sr": 16.6, "Al": 3.0, "F": 15.2}}, "structure": {"cell": {"a": 7.208, "b": 8.038, "c": 9.798}, "sites": [["Tl", "4e", 0, 0.25, 0.594], ["Sr", "4a", 0, 0, 0], ["Al", "4c", 0.25, 0.25, 0.25], ["F", "4e", 0, 0.25, 0.2002], ["F", "4e", 0, 0.25, 0.8734], ["F", "16j", 0.2158, 0.0932, 0.3764]], "relaxed_in": "r²SCAN", "starting_structure": "a calculated one from the Alexandria database"}, "ground_state": {"method": "r²SCAN", "program": "our DFT code", "energy_above_hull_meV_per_atom": 30, "magnetic_order": "none"}, "run_times": {"this_property": ["Our DFT code, r²SCAN single point with Bader charges (18 atoms, 5×5×5 k-mesh): 16 s on 4 vCPUs (Intel Xeon)."]}}